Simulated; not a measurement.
{"title": "the first reaction of F₂ near the Si–Ge dimer bond of (*Ge)₂(*GeH)SiH, on Si₀.₅Ge₀.₅(100)-(2×1), with one H on each dimer atom, at site 4", "sort": "an etchant's first reaction at a bond", "process": "chemical etching, by neutral molecules or atoms in a vacuum, with no ions, light or solvent", "equation": "the surface + F₂(g) → 2 F (together on the site's own Si53), with the surface's Ge46–Si53 and Si53–H77 parted, and Ge46–H77 formed", "notation": "A star marks an atom that is bound to the rest of the solid, a dot a dangling bond, and (g) one molecule or atom in the gas.", "surface": "Si₀.₅Ge₀.₅(100)-(2×1), with one H on each dimer atom.", "molecules": ["F₂, fluorine"], "method": {"slab": "The slab was cut from the bulk crystal, with 7 atomic layers and an H-capped back. The lowest 2 layers and their H are held. For this record DFT relaxed all but the 32 held atoms of the slab's 80 (Ge₂₈Si₂₈H₂₄), in a periodic cell of 11.07 by 11.07 Å at 90° (1.22 nm²) that is 25 Å high.", "dft": "Plane-wave PAW DFT, with a cutoff of 570 eV (around which the plane waves fade out), a 2×2 mesh of k-points shifted from Γ by 0.5 and 0.5 of a step, Gaussian smearing of 0.01 eV and a dipole correction. Each gas is one molecule in a box, at the same cutoff. Structures were converged on r²SCAN+rVV10's own forces, to 0.03 eV/Å unless a doubt says otherwise, by our optimiser, in which a learned potential only chooses the next point. Each energy is then a single point with a search for lower electronic states, magnetic ones included. The values in HSE06-D3(BJ), rev-vdW-DF2, RPBE and ωB97M-V are such single points on r²SCAN+rVV10's structures, and not those methods' own minima or saddles. RPBE has no dispersion term, so can put a state that dispersion binds, as it does a large adsorbed molecule, far too high.", "search": "Paths were searched with the potential PET-MAD (PET-MAD-S 1.6, learned from r²SCAN without spin), with D3(BJ) added. From 3 choices of reacting atoms it relaxed 80 poses with the bonds half made, tried to climb from 16 of them to saddles, and drove the bonds from 10 other starts, and found 10 paths, repeats included. The choices were of these sorts: end on; side on. One of the lowest paths was then tried in DFT. A lower path, or another reaction altogether, may exist. Any barrier between the gas and the path's start wasn't searched for in DFT. Beside those counts, a second search from 40 new starts, with another learned potential, offered DFT no further path. Paths that begin after some other reaction were refused.", "zero_point_terms": "They are harmonic, from the vibrations of 10 atoms at and around the reacting bonds, with all the others held.", "warnings": "The optimiser's points go through the program's interface for dynamics, which can warn of a trajectory's energy whenever the search jumps to an unrelated structure. A real change of electronic state at a given structure shows against its single point, and is then listed as a doubt."}, "known_errors": ["Where 17 saddles from the same search were set against experiments, mostly for small molecules on silicon and metals, r²SCAN+rVV10's energy from the gas was off by 0.38 eV on average (70% of their mean size), and too low in 16. Against seven measured activation energies of eliminations from silanes, halodisilanes and germanes in the gas, r²SCAN+rVV10 with zero-point terms was off by 0.18 eV on average (8%), and missed our mark on the changes between like reactions (0.28 eV off, or about 100% of their mean size). On those molecules ωB97M-V (7%) and CCSD(T) (5%) met our marks. The highest step of one atom's removal didn't predict the measured activation energies of eight whole etches of Si and SiO₂, and missed our mark. Three of those, all by halogens or their atoms, had a stage for which no path to a stable product was found, and the other five were off by 0.8 eV on average (about 80%).", "In a random 44 steps with a whole barrier, a harder search from another seed moved that by a mean 0.04 eV (3%), and lowered no highest saddle by over 0.05 eV, but in two it found only a barrier 0.3 or 0.5 eV (5 or 48%) higher. Of eight with a partial or stray path, it lowered one by 1.05 eV (75% of those barriers' mean). Of 11 with no barrier, it gave a saddle in one. ", "Energies are electronic ones, extrapolated to no smearing, with no zero-point, thermal or entropy terms and no spin–orbit coupling. They hold for this slab and coverage, and the slab's size wasn't varied for this case.", "Only this bond was searched, so the etchant may react more easily at another. "], "doubts": ["The alloy is one random arrangement, with each layer half Ge and every dimer Si–Ge, whereas Ge gathers at a real face.", "Some of these results are doubtful; see the notes after them."], "reacting_bonds": {"mechanism_searched": "A search for the cleavage of just this bond found no path from the whole etchant and surface. So this one asked only for one F–F bond's parting beside it, and the equation tells what followed.", "how_the_search_began": "side on", "bonds_to_break": ["F81–F82"], "pairs_that_the_search_drew_together": ["Si53–F81", "Ge50–F82"], "bonds_free_to_break_or_stay": ["Si53–Ge50"]}, "outcome": "No barrier was found along this path. DFT followed it downhill to the reacted state. It starts 0.21 eV below the reactants apart, with the gas's nearest atom 2.7 Å from one of the surface's.", "values": [{"quantity": "barrier from the path's start to its end", "definition": "No saddle was found, in r²SCAN+rVV10. The other methods didn't test that.", "eV": {"r²SCAN+rVV10": 0.0}}, {"quantity": "reaction energy, with further reactions", "definition": "The energy of the path's end less that of the reactants apart. It's negative where the step releases energy. The product is the minimum in which this path ends, and may not be the lowest. It includes changes that the search didn't ask for (in the path's end, Ge46–H77 formed).", "eV": {"r²SCAN+rVV10": -7.38, "HSE06-D3(BJ)": -7.15, "rev-vdW-DF2": -6.97, "RPBE": -6.42, "ωB97M-V": -7.42}, "agreement": "The slab's 4 methods with dispersion agree on the sign, and span 0.45 eV, or 6% of r²SCAN+rVV10's value. RPBE, without dispersion, has the same sign as r²SCAN+rVV10.", "zero_point_term_to_add_eV": {"r²SCAN+rVV10": 0.06}}], "states": {"about": "All of these are r²SCAN+rVV10's, unless a key names another method. An atom's number is its place in the cell, and a bonded neighbour is any atom within about 1.3 times the sum of the covalent radii, which at a saddle can be a mere contact. Energies count from the surface before the step, with any arriving gas far away. Stiff vibrations are the harmonic ones above 1300 cm⁻¹, of the atoms around the reacting bonds alone. Bader's charges are left out where their basins were doubtful, and on a slab with covalent bonds between like atoms, where their signs can mislead. Löwdin's are on another scale, and are too positive by the electrons that their orbitals miss, as their mean shows. A slab's gap and edges are those of the whole thin slab at its k-points, surface states and underside included, so they aren't the material's own. Those points omit Γ, so they can overstate even the slab's gap, and serve only to compare states. Where a molecule has no bound empty level, its LUMO is a state of its box. The dipole is the whole cell's, and is positive where its positive end is on top.", "in_order": [{"state": "the surface before the step", "is": "a minimum", "lengths_Å": {"Si53–Ge50": 2.44}, "stiff_vibrations_per_cm": [2062, 2162], "bonded_neighbours_Å": {"Ge50": "H74 1.54, Si47 2.40, Si42 2.41, Si53 2.44", "Si53": "H77 1.49, Ge46 2.38, Ge45 2.39, Ge50 2.44"}, "loewdin_charges_e": {"Ge50": 0.02, "Si53": 0.23, "mean of all atoms": 0.03}, "gap_eV": {"r²SCAN+rVV10": 1.68, "HSE06-D3(BJ)": 2.07}, "band_edges_from_the_vacuum_eV": {"r²SCAN+rVV10": {"highest_filled": -5.06, "lowest_empty": -3.38}, "HSE06-D3(BJ)": {"highest_filled": -5.27, "lowest_empty": -3.2}}, "dipole_e_Å": 0.01}, {"state": "the arriving gas", "is": "a molecule of F₂", "lengths_Å": {"F81–F82": 1.4}, "bonded_neighbours_Å": {"F81": "F82 1.40", "F82": "F81 1.40"}, "loewdin_charges_e": {"F81": 0.02, "F82": 0.02, "mean of all atoms": 0.02}, "homo_lumo_gap_eV": {"r²SCAN+rVV10": 4.73, "HSE06-D3(BJ)": 7.19}}, {"state": "the path's start", "is": "no minimum, but the point from which DFT's free relaxation began, as the potential's search placed it", "energy_eV": -0.21, "lengths_Å": {"F81–F82": 1.67, "Si53–F81": 3.49, "Ge50–F82": 3.58, "Si53–Ge50": 2.44}}, {"state": "the path's end", "is": "a minimum", "energy_eV": -7.38, "lengths_Å": {"F81–F82": 2.45, "Si53–F81": 1.61, "Ge50–F82": 3.5, "Si53–Ge50": 2.42}, "stiff_vibrations_per_cm": [2014, 2061], "bonded_neighbours_Å": {"Ge50": "H74 1.54, Si47 2.39, Si42 2.41, Si53 2.42", "Si53": "F82 1.60, F81 1.61, Ge50 2.42, Ge45 2.45", "F81": "Si53 1.61", "F82": "Si53 1.60"}, "loewdin_charges_e": {"Ge50": -0.04, "Si53": 1.23, "F81": -0.48, "F82": -0.47, "mean of all atoms": 0.03}, "gap_eV": {"r²SCAN+rVV10": 1.75, "HSE06-D3(BJ)": 2.16}, "dipole_e_Å": -0.2, "other_bonds_since_the_reactants": "Ge46–H77 and Si53–F82 formed, and Ge46–Si53 and Si53–H77 parted"}]}, "structures": {"about": "Positions in Å of the reacting groups and the atoms that hold them, with the vacuum along +z. The minima and saddles are r²SCAN+rVV10's. The slab is periodic in its plane, so two bonded atoms may be printed a cell apart.", "the path's start": "Si42 7.01 6.85 13.89; Ge45 9.64 4.26 13.89; Ge46 12.33 6.98 13.95; Si47 9.77 9.59 13.95; Ge50 8.80 7.78 15.22; Si53 10.52 6.05 15.23; H74 8.35 8.19 16.62; H77 10.92 5.62 16.59; F81 8.95 6.22 18.34; F82 10.12 7.40 18.52", "the path's end": "Si42 6.95 6.84 13.88; Ge45 9.59 4.22 14.01; Ge46 12.47 7.04 13.75; Si47 9.79 9.60 13.90; Ge50 8.67 7.91 15.18; Si53 9.85 5.89 15.79; H74 8.10 8.47 16.49; H77 11.47 6.13 14.49; F81 8.80 5.36 16.90; F82 11.16 5.99 16.71"}, "notes_on_the_results": {"doubts": ["By the path's end, Ge46–H77 formed, and Ge46–Si53 and Si53–H77 parted too. The search didn't ask for that, and the energies include it."]}, "run_times": ["search for the step's paths with the learned potential PET-MAD and D3(BJ), 2 runs (82 atoms): 595 to 2,854 s each on 16 vCPUs (AMD EPYC, Intel Xeon).", "starts for a second search with the learned potential PET-MAD and D3(BJ), 2 runs (82 atoms): 164 to 215 s each on 8 vCPUs (AMD EPYC, Intel Xeon).", "searches for saddles and their ends with a learned potential, and not DFT, 2 runs (82 atoms): 69 to 83 s each on one shared H100.", "r²SCAN+rVV10 relaxation, with the learned potential PET-MAD choosing the steps, 5 runs (80 to 82 atoms): 38 to 162 s each on 16 vCPUs (AMD EPYC, AMD EPYC 9755, Intel Xeon).", "r²SCAN+rVV10 single point, with a search for lower electronic states, 9 runs (80 to 82 atoms): 77 to 579 s each on 16 vCPUs (AMD EPYC, AMD EPYC 9755, Intel Xeon).", "r²SCAN+rVV10 relaxation of a molecule in the DFT code, with the learned potential PET-MAD choosing the steps (2 atoms): 16 s on 8 vCPUs (AMD EPYC).", "r²SCAN+rVV10 single point of a molecule in the DFT code, with a search for lower electronic states (2 atoms): 18 s on 8 vCPUs (AMD EPYC).", "r²SCAN+rVV10 search for saddles and their ends in the DFT code, with the learned potential PET-MAD choosing the steps, 3 runs (82 atoms): 369 to 2,078 s each on 16 vCPUs (AMD EPYC).", "search for the lowest product with the learned potential PET-MAD and D3(BJ) (82 atoms): 273 s on 16 vCPUs (AMD EPYC).", "rev-vdW-DF2 single point of a molecule in the DFT code, with a search for lower electronic states (2 atoms): 8 s on 8 vCPUs (AMD EPYC).", "RPBE single point of a molecule in the DFT code, with a search for lower electronic states (2 atoms): 5 s on 8 vCPUs (AMD EPYC).", "HSE06-D3(BJ) single point of a molecule in the DFT code, with a search for lower electronic states (2 atoms): 14 s on 8 vCPUs (AMD EPYC).", "ωB97M-V single point of a molecule in the DFT code, with a search for lower electronic states (2 atoms): 33 s on 8 vCPUs (AMD EPYC).", "rev-vdW-DF2 single point, with a search for lower electronic states, 4 runs (80 to 82 atoms): 45 to 143 s each on 16 vCPUs (AMD EPYC, Intel Xeon, Intel Xeon 6975P-C).", "RPBE single point, with a search for lower electronic states, 4 runs (80 to 82 atoms): 48 to 168 s each on 16 vCPUs (AMD EPYC, AMD EPYC 9755, Intel Xeon).", "HSE06-D3(BJ) single point, with a search for lower electronic states (80 atoms): 22 s on one H200.", "ωB97M-V single point, with a search for lower electronic states (80 atoms): 58 s on one H100.", "HSE06-D3(BJ) single point, with a search for lower electronic states, 3 runs (82 atoms): 436 to 1,188 s each on 16 vCPUs (AMD EPYC, Intel Xeon).", "ωB97M-V single point, with a search for lower electronic states, 3 runs (82 atoms): 2,196 to 4,254 s each on 16 vCPUs (AMD EPYC, AMD EPYC 9755).", "r²SCAN+rVV10 force constants by finite differences in the DFT code, 3 runs (80 to 82 atoms): 374 to 1,077 s each on 16 vCPUs (AMD EPYC, Intel Xeon, Intel Xeon 6975P-C).", "r²SCAN+rVV10 force constants by finite differences in the DFT code (2 atoms): 20 s on 8 vCPUs (AMD EPYC).", "search for open lines to the bond with the learned potential PET-MAD and D3(BJ) (82 atoms): 452 s on 16 vCPUs (AMD EPYC).", "r²SCAN+rVV10 search for a direct attack in the DFT code, with the learned potential PET-MAD choosing the steps (82 atoms): 211 s on 16 vCPUs (AMD EPYC).", "search for an intact product with the learned potential PET-MAD and D3(BJ) (82 atoms): 341 s on 16 vCPUs (AMD EPYC)."]}